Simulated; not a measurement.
{"formula": "TiVZn4", "space_group": "P4/mmm", "property": "plasma frequency and Fermi velocity", "method": {"name": "r²SCAN", "program": "The DFT code and BoltzTraP2 26.3.1", "known_error": "In our tests on 28 metals, its plasma frequencies missed the measured ones by 13% in the median and were mostly too high, most of all in the magnets Fe and FeSn, at 1.7 and 2.6 times the measured."}, "notes": ["BoltzTraP2 interpolated the bands from 729 irreducible k-points. The sums over the Fermi surface are at 300 K, without spin–orbit coupling, averaged over magnetic domains. The plasma frequency is Drude's, unscreened. All electrons are taken to have one mean free path λ, which isn't calculated. Correlations that make electrons heavier are left out.", "These are the figures of the magnetic order that is given, and can change much with that order.", "The remaining notes are on the crystal's structure and ground state.", "r²SCAN can give a metal moments that are too large, or that the real one lacks, and can choose the wrong order."], "caution": "The crystal's structure or ground state is in some doubt; see the notes after the results.", "values": {"plasma_frequency_eV": 3.2, "rms_fermi_velocity_1e5_m_per_s": 4.24, "resistivity_times_mean_free_path_1e-16_ohm_m2": 23.6, "lowest_plasma_frequency_eV": 2.82, "highest_plasma_frequency_eV": 3.38, "resistivity_times_mean_free_path_along_best_axis_1e-16_ohm_m2": 20.5, "resistivity_times_mean_free_path_along_worst_axis_1e-16_ohm_m2": 34.1, "spin_polarisation_of_current_percent": 2}, "structure": {"cell": {"a": 2.747, "c": 11.292}, "sites": [["Ti", "1a", 0, 0, 0], ["V", "1d", 0.5, 0.5, 0.5], ["Zn", "2g", 0, 0, 0.335], ["Zn", "2h", 0.5, 0.5, 0.1749]], "relaxed_in": "r²SCAN", "starting_structure": "a calculated one from the Alexandria database"}, "ground_state": {"method": "r²SCAN", "program": "dft", "energy_above_hull_meV_per_atom": 64, "magnetic_order": "ferrimagnetic"}, "notes_on_the_results": {"notes": ["The plasma frequency is 3.38 eV in the ab plane and 2.82 along c, with a root mean square of 3.20.", "The resistivity times λ is 20.5 × 10⁻¹⁶ Ω m² in the ab plane and 34.1 along c, with a harmonic mean of 23.6.", "The mean plasma frequency is 2.29 eV for the spin of the positive moments and 2.24 eV for the spin of the negative moments, which add in squares. In these sums the two spins have 0.16 and 0.15 states per eV and atom, with root-mean-square velocities of 4.24 and 4.23 × 10⁵ m/s. With one relaxation time, the current's spin polarisation is 2%, in favour of the spin of the positive moments.", "The remaining notes are on the crystal's structure and ground state.", "Its opposed Ti and V moments are equal, as in an antiferromagnet, and it counts as ferrimagnetic only because the cell that was calculated lacks the symmetry that relates their sites in the structure that is given.", "In its magnetic order, a distortion shifts atoms by up to 0.02 Å, which is averaged out in the structure that is given."]}, "run_times": {"this_property": ["r²SCAN single point with band energies, 8 runs (24 atoms, 270 k-points, spin-polarised): from 79 s (bands at 55 k-points) to 3.0 min (bands at 365 k-points) on 16 vCPUs (AMD EPYC), summing to 18 min.", "BoltzTraP2, band interpolation and Boltzmann transport, 4 runs (24 atoms, 21 bands): from 7 s (55 irreducible k-points) to 12 s (729 irreducible k-points) on 4 vCPUs (AMD EPYC), summing to 36 s.", "Together these used 4.7 vCPU-hours."]}}